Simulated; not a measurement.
{"material": "amorphous Zr₆₂Al₁₆Ta₁₄Y₈ oxide", "family": "amorphous high-κ oxides", "design": {"base": "Zr", "second": "Ta", "second_percent": 14, "third": "Y", "third_percent": 8, "fourth": "Al", "fourth_percent": 16, "nitrogen": 0}, "nominal_atomic_percent": {"Al": 5.42, "O": 66.1, "Ta": 4.75, "Y": 2.71, "Zr": 21.02}, "method": "One cell of this glass, which learned potentials quenched from the melt and DFT then relaxed. One cell's values scatter about the glass's. Springs kept the hot anions from pairing. So fast a quench leaves more disorder than a real glass has, and the composition may really crystallise or unmix. VASP then calculated the cells in r²SCAN+rVV10 at one k-point, without spin. A cell counts as relaxed if no force is over 0.15 eV/Å. A learned potential proposes how the ions follow a strain or a field, and directions in which it slides are pinned. That can leave one cell's modulus a fifth too high. The moduli are Voigt's averages, an upper bound. Neighbours are counted within 1.32 times the cation's usual distance to its three nearest anions, and their means are over the cations. The mean bond length averages each kind of bond's median. The formation energy is from the elements' crystals and molecules, whose runs had their own cutoff and k-meshes, with no correction. The electrons' responses are plain r²SCAN's. The spectrum is of independent electrons on a finer mesh, with the empty bands raised by HSE06's shift. Tauc's line is fitted where α is 30,000 to 200,000 per cm, and no gap is given where it ends well below the cells' lowest transitions. The index is at 633 nm, from ε∞ in a finite field, with that spectrum's dispersion.", "check_against_measurements": {"summary": "Against measurements on dense films and bulk glasses of oxides and oxynitrides, this method's mean error, and its root-mean-square error in a change, were: density 1% low and 5% (45 cases); Young's modulus 18% low and 21% (29 cases); index 1% high and 3% (34 cases); dielectric constant κ 3% low and 37% (76 cases); Tauc gap 13% low and 23% (31 cases, and 1 with no value). Over amorphous materials of all sorts, they were 1% high and 2% for 50 bond lengths, and 1% high and 13% for 53 coordination numbers. No formation energy or thermal conductivity was compared.", "properties": {"density": {"bar": "met", "least_change_taken_as_resolved": "12%"}, "Young's modulus": {"bar": "missed, with an error in a change of 21% (23% among films), against a bar of 11% and 64% for predicting no change", "least_change_taken_as_resolved": "26%"}, "refractive index": {"bar": "missed, with an error in a change of 4.1% among films, against a bar of 3.5% and 19% for predicting no change", "least_change_taken_as_resolved": "7%"}, "dielectric constant κ": {"bar": "missed, with an error in a change of 37% (45% among films), against a bar of 15% and 90% for predicting no change", "least_change_taken_as_resolved": "57%"}, "Tauc gap": {"bar": "missed, with an error in a change of 23%, against a bar of 9% and 39% for predicting no change", "least_change_taken_as_resolved": "26%"}, "mean bond length": {"bar": "missed, with an error in a change of 2.7% among films, against a bar of 2% and 22% for predicting no change", "least_change_taken_as_resolved": "4%"}, "mean coordination number": {"bar": "missed, with an error in a change of 13% (15% among films), against a bar of 10% and 69% for predicting no change", "least_change_taken_as_resolved": "17%"}}}, "known_limit": "In the comparison with measurements, five of nine films with much La or Zr had a calculated κ of 1.6 to 1.8 times the measured one, though two of LaLuO₃ had a third too little. So a rise in κ that comes from adding either may not be real.", "atoms_in_the_cell": {"Al": 6, "O": 68, "Ta": 5, "Y": 3, "Zr": 21}, "density_g_per_cm3": 5.646, "youngs_modulus_gpa": 141.9, "mean_coordination": 6.143, "mean_bond_length_angstrom": 2.091, "formation_energy_ev_per_atom": -3.525, "static_dielectric_constant": 19.798, "refractive_index": 2.093, "tauc_gap_ev": 5.11, "bulk_modulus_gpa": 132.234, "shear_modulus_gpa": 53.703, "electronic_dielectric_constant": 4.236, "hse06_gap_between_levels_at_gamma_ev": 5.015, "failures": [], "structure_from_the_learned_potential": {"cubic_cell_side_angstrom": 10.87, "positions_angstrom": {"Al": [[2.471, 0.987, 1.035], [9.662, 3.077, 0.009], [4.195, 1.183, 3.953], [9.24, 0.736, 1.696], [2.85, 6.51, 5.27], [1.21, 3.019, 3.175]], "O": [[6.115, 7.226, 2.643], [10.569, 2.321, 9.64], [9.724, 5.663, 5.066], [1.758, 5.504, 6.386], [3.014, 7.278, 1.496], [10.826, 7.477, 6.784], [9.688, 8.127, 10.092], [2.245, 2.04, 10.457], [0.737, 3.439, 7.67], [9.83, 10.545, 0.41], [7.329, 6.752, 6.111], [4.003, 5.059, 5.475], [9.636, 3.542, 6.279], [2.576, 0.455, 4.302], [4.288, 9.857, 5.119], [7.051, 0.155, 6.124], [8.939, 5.524, 8.272], [5.359, 4.312, 2.586], [6.114, 6.489, 8.601], [9.106, 9.367, 5.322], [8.129, 3.766, 10.308], [2.651, 7.989, 6.365], [1.728, 2.968, 4.816], [1.566, 6.526, 3.869], [2.681, 1.212, 7.184], [8.091, 6.06, 0.647], [6.51, 9.311, 8.52], [7.284, 8.936, 0.345], [5.35, 8.111, 6.575], [9.661, 0.06, 8.462], [2.923, 4.815, 10.748], [3.841, 1.66, 2.118], [3.728, 9.831, 8.226], [1.153, 1.576, 2.172], [5.988, 4.045, 8.148], [4.89, 8.071, 10.381], [8.782, 8.816, 7.771], [7.772, 10.841, 2.193], [6.24, 2.509, 0.961], [7.941, 2.16, 4.644], [1.121, 9.621, 7.758], [7.832, 4.78, 3.259], [0.087, 6.82, 1.037], [10.806, 4.421, 0.187], [3.152, 3.762, 8.314], [0.85, 9.585, 5.171], [10.466, 0.728, 6.22], [7.033, 4.238, 5.845], [5.454, 1.43, 8.05], [6.886, 9.012, 4.362], [0.606, 5.87, 8.924], [4.605, 2.303, 5.337], [4.594, 9.437, 2.035], [9.879, 0.552, 3.371], [5.611, 5.13, 0.194], [1.8, 10.177, 1.407], [5.755, 0.438, 3.556], [2.359, 4.066, 2.299], [4.669, 2.809, 10.069], [3.515, 6.784, 8.578], [7.234, 0.615, 10.211], [3.83, 0.08, 10.779], [7.957, 2.297, 7.863], [10.837, 8.896, 2.692], [10.443, 3.641, 3.367], [4.191, 7.273, 4.255], [8.984, 2.441, 1.446], [1.666, 8.483, 10.133]], "Ta": [[7.243, 5.441, 7.433], [10.276, 9.832, 6.926], [5.103, 8.845, 3.769], [4.875, 8.307, 8.328], [9.008, 3.884, 4.483]], "Y": [[10.567, 7.655, 4.528], [5.87, 0.309, 1.266], [5.829, 5.595, 4.287]], "Zr": [[6.402, 7.252, 0.736], [7.229, 4.169, 1.411], [1.709, 5.97, 1.928], [3.307, 8.924, 0.403], [9.977, 2.009, 7.689], [7.919, 0.091, 4.192], [7.229, 8.918, 6.479], [3.678, 1.199, 8.93], [9.756, 6.12, 10.314], [4.173, 3.568, 1.177], [10.716, 5.257, 6.898], [2.893, 3.482, 6.226], [6.675, 2.423, 9.57], [1.604, 7.594, 8.095], [6.483, 2.131, 6.339], [0.126, 8.901, 0.646], [4.493, 5.051, 9.268], [0.859, 10.655, 3.366], [2.604, 10.182, 6.205], [8.289, 9.781, 9.658], [1.407, 3.733, 9.6]]}}, "structure_relaxed_by_dft": {"cubic_cell_side_angstrom": 10.845, "positions_angstrom": {"Al": [[2.471, 0.974, 1.058], [9.648, 3.062, 0.021], [4.207, 1.037, 4.042], [9.215, 0.705, 1.66], [2.813, 6.476, 5.27], [1.201, 3.015, 3.191]], "O": [[6.126, 7.165, 2.695], [10.554, 2.334, 9.608], [9.704, 5.651, 5.066], [1.747, 5.58, 6.465], [3.034, 7.29, 1.519], [10.785, 7.504, 6.757], [9.679, 8.09, 10.061], [2.252, 2.056, 10.476], [0.758, 3.432, 7.635], [9.839, 10.526, 0.375], [7.269, 6.72, 6.056], [3.954, 5.014, 5.488], [9.611, 3.543, 6.282], [2.467, 0.554, 4.37], [4.256, 9.991, 4.898], [7.032, 0.137, 6.116], [8.919, 5.553, 8.249], [5.341, 4.298, 2.572], [6.077, 6.497, 8.52], [9.08, 9.322, 5.289], [8.14, 3.795, 10.281], [2.677, 8.006, 6.332], [1.62, 3.063, 4.858], [1.56, 6.476, 3.853], [2.647, 1.227, 7.195], [8.056, 6.069, 0.677], [6.494, 9.272, 8.481], [7.296, 8.868, 0.314], [5.306, 8.177, 6.46], [9.664, 0.042, 8.429], [2.909, 4.825, 10.771], [3.839, 1.593, 2.144], [3.728, 9.836, 8.201], [1.15, 1.574, 2.179], [5.987, 4.05, 8.157], [4.876, 8.042, 10.317], [8.762, 8.773, 7.746], [7.784, 10.718, 2.157], [6.226, 2.519, 0.936], [7.978, 2.158, 4.667], [1.137, 9.597, 7.738], [7.791, 4.751, 3.276], [0.108, 6.795, 1.035], [10.787, 4.402, 0.229], [3.14, 3.768, 8.329], [0.847, 9.53, 5.149], [10.442, 0.699, 6.17], [6.993, 4.197, 5.842], [5.437, 1.44, 8.049], [6.85, 9.038, 4.327], [0.597, 5.839, 8.928], [4.552, 2.247, 5.384], [4.674, 9.387, 2.014], [9.845, 0.573, 3.343], [5.609, 5.155, 0.195], [1.823, 10.14, 1.427], [5.872, 0.654, 3.549], [2.37, 4.029, 2.322], [4.66, 2.832, 10.046], [3.508, 6.769, 8.534], [7.233, 0.611, 10.189], [3.833, 0.088, 10.767], [7.948, 2.278, 7.846], [10.777, 8.888, 2.667], [10.402, 3.638, 3.311], [4.143, 7.202, 4.248], [8.923, 2.406, 1.425], [1.687, 8.45, 10.096]], "Ta": [[7.222, 5.423, 7.405], [10.264, 9.76, 6.895], [5.092, 8.721, 3.737], [4.857, 8.3, 8.248], [8.997, 3.867, 4.473]], "Y": [[10.527, 7.622, 4.469], [5.881, 0.349, 1.297], [5.791, 5.517, 4.314]], "Zr": [[6.356, 7.243, 0.756], [7.211, 4.177, 1.416], [1.742, 5.933, 1.891], [3.316, 8.911, 0.377], [9.974, 1.982, 7.648], [7.897, 0.117, 4.154], [7.225, 8.895, 6.424], [3.664, 1.216, 8.938], [9.719, 6.086, 10.306], [4.156, 3.511, 1.193], [10.671, 5.248, 6.902], [2.851, 3.431, 6.253], [6.679, 2.421, 9.552], [1.609, 7.549, 8.056], [6.454, 2.096, 6.325], [0.138, 8.871, 0.633], [4.486, 5.053, 9.268], [0.831, 10.647, 3.365], [2.577, 10.18, 6.178], [8.277, 9.747, 9.617], [1.395, 3.747, 9.589]]}}, "run_times": ["melt and quench on the learned potential PET-MAD-S 1.6 (with VASP's single points, to correct its pressure), 6 runs (97 to 103 atoms): 3,874 to 10,172 s each on 4 vCPUs (AMD EPYC, Intel Xeon).", "r²SCAN+rVV10 relaxation in VASP, 6 runs (97 to 103 atoms): 272 to 716 s each on 16 vCPUs (AMD EPYC).", "r²SCAN response to a field in VASP, 4 runs (97 to 103 atoms): 1,922 to 2,633 s each on 16 vCPUs (AMD EPYC).", "r²SCAN+rVV10 force constants in VASP, 4 runs (97 to 103 atoms): 482 to 730 s each on 16 vCPUs (AMD EPYC).", "r²SCAN+rVV10 elastic constants in VASP, 6 runs (97 to 103 atoms): 677 to 1,490 s each on 16 vCPUs (AMD EPYC, Intel Xeon).", "HSE06 levels in VASP, 4 runs (97 to 103 atoms): 185 to 313 s each on 16 vCPUs (AMD EPYC, Intel Xeon).", "r²SCAN optical spectrum in VASP, 4 runs (97 to 103 atoms): 565 to 1,665 s each on 16 vCPUs (AMD EPYC)."]}